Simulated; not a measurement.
{"formula": "Mn3O5", "space_group": "P-1", "property": "electric field gradients and quadrupole couplings", "method": {"name": "r²SCAN+U (U = 1.7 eV on Mn)", "program": "dft", "known_error": "In our tests on 74 crystals, none a known magnet or with a U, 83 quadrupole couplings lay typically 10% from the measured ones, but small ones can be far off, and in four salts with nearly degenerate d orbitals Fe's Mössbauer splittings were mostly 1.6 to 3 times too large."}, "notes": ["The gradients are for atoms at rest. Vzz is the tensor's principal value of largest size. A coupling is the size of eQVzz/h, for the isotope's tabulated quadrupole moment Q (Stone, IAEA, INDC(NDS)-0833, 2021). A site's number counts its element's sites in the structure's order.", "The gradients are those of the magnetic state, whose order, uneven filling of the orbitals or slight distortion can give a site a gradient or an asymmetry that the structure's symmetry forbids. Where it makes a site's atoms differ, the largest is given. An NQR line leaves out the hyperfine field of that order, which would split it.", "The remaining notes are on the crystal's structure and ground state.", "r²SCAN+U can choose the wrong magnetic order, or give one to a crystal that really has none."], "caution": "The crystal's structure or ground state is in some doubt; see the notes after the results.", "values": {"sites": {"Mn1": {"Vzz_1e21_V_per_m2": -2.26, "asymmetry": 0.29, "Vzz_axis": "at 13° to its shortest bond (to O)", "isotope": "55Mn", "quadrupole_coupling_size_MHz": 18.0, "highest_NQR_line_MHz": 5.32}, "Mn2": {"Vzz_1e21_V_per_m2": 1.61, "asymmetry": 0.72, "Vzz_axis": "at 87° to its shortest bond (to O)", "isotope": "55Mn", "quadrupole_coupling_size_MHz": 12.9, "highest_NQR_line_MHz": 3.57}, "Mn3": {"Vzz_1e21_V_per_m2": -0.82, "asymmetry": 0.37, "Vzz_axis": "at 60° to its shortest bond (to O)", "isotope": "55Mn", "quadrupole_coupling_size_MHz": 6.56, "highest_NQR_line_MHz": 1.92}, "Mn4": {"Vzz_1e21_V_per_m2": -0.74, "asymmetry": 0.67, "Vzz_axis": "at 65° to its shortest bond (to O)", "isotope": "55Mn", "quadrupole_coupling_size_MHz": 5.91, "highest_NQR_line_MHz": 1.65}, "O1": {"Vzz_1e21_V_per_m2": -10.4, "asymmetry": 0.12, "isotope": "17O", "quadrupole_coupling_size_MHz": 6.46, "highest_NQR_line_MHz": 1.93}, "O2": {"Vzz_1e21_V_per_m2": -6.87, "asymmetry": 0.41, "isotope": "17O", "quadrupole_coupling_size_MHz": 4.26, "highest_NQR_line_MHz": 1.24}, "O3": {"Vzz_1e21_V_per_m2": 5.08, "asymmetry": 0.66, "isotope": "17O", "quadrupole_coupling_size_MHz": 3.14, "highest_NQR_line_MHz": 0.879}, "O4": {"Vzz_1e21_V_per_m2": -10.2, "asymmetry": 0.51, "isotope": "17O", "quadrupole_coupling_size_MHz": 6.33, "highest_NQR_line_MHz": 1.81}, "O5": {"Vzz_1e21_V_per_m2": -4.25, "asymmetry": 0.21, "isotope": "17O", "quadrupole_coupling_size_MHz": 2.63, "highest_NQR_line_MHz": 0.783}}}, "structure": {"cell": {"a": 5.017, "b": 5.43, "c": 7.298, "alpha": 108.82, "beta": 93.46, "gamma": 115.32}, "sites": [["Mn", "1a", 0, 0, 0], ["Mn", "1b", 0, 0, 0.5], ["Mn", "2i", 0.3735, 0.7327, 0.2822], ["Mn", "2i", 0.3712, 0.7633, 0.7884], ["O", "2i", 0.02, 0.3679, 0.1571], ["O", "2i", 0.2123, 0.9976, 0.2348], ["O", "2i", 0.2684, 0.8572, 0.5686], ["O", "2i", 0.3406, 0.3927, 0.6554], ["O", "2i", 0.4059, 0.1643, 0.9551]], "relaxed_in": "r²SCAN+U (U = 1.7 eV on Mn)", "starting_structure": "a guess, made by putting other elements into another crystal's structure, and relaxing or resizing it with learned potentials"}, "ground_state": {"method": "r²SCAN+U", "program": "dft", "energy_above_hull_meV_per_atom": 38, "magnetic_order": "ferromagnetic", "kind_of_order_is_decided_in_this_method": false}, "notes_on_the_results": {"notes": ["By Löwdin's projections, Mn1's d orbitals hold 4.96 electrons, and dxy + dx²−y² − (dxz + dyz)/2 − dz² is 0.00, with z along the axis of Vzz; Mn2's d orbitals hold 5.02 electrons, and dxy + dx²−y² − (dxz + dyz)/2 − dz² is −0.25, with z along the axis of Vzz; Mn3's d orbitals hold 5.03 electrons, and dxy + dx²−y² − (dxz + dyz)/2 − dz² is −0.18, with z along the axis of Vzz. These counts move charge from anions to cations, so they compare only between sites with like neighbours, and to about 0.03 electron. A positive imbalance makes Vzz more positive, but uneven p orbitals, which aren't counted, often outweigh it.", "At O1, O2, O3, O4 and O5, a coarser mesh of k-points may change the gradient by up to a quarter, or by 0.04 × 10²¹ V/m² where it is small.", "The remaining notes are on the crystal's structure and ground state.", "The magnetic order is undecided, since the lowest states are too close to rank with confidence.", "The electrons with a U may settle in several states, and this is the lowest that a search found in this cell.", "The crystal comes out as a metal with its U, which suits insulators: a U favours moments, and an order of charges or orbitals that would open a gap can be missed."]}, "run_times": {"this_property": ["r²SCAN+U single point with electric field gradients, 2 runs (16 atoms, spin-polarised): 90 s (540 k-points) and 3.3 min (1,248 k-points) on 16 vCPUs (AMD EPYC).", "r²SCAN+U single point (16 atoms, 540 k-points, spin-polarised): 2.1 min on 16 vCPUs (AMD EPYC).", "Together these used 1.8 vCPU-hours."]}}